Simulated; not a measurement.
{"formula": "NdBO3", "space_group": "Pnma", "property": "electric field gradients and quadrupole couplings", "method": {"name": "r²SCAN", "program": "our DFT code", "known_error": "In our tests on 74 crystals, 83 quadrupole couplings of various elements lay typically 10% from the measured ones, and within 25% four times in five, though small ones can be far off."}, "notes": ["The gradients are for atoms at rest. Vzz is the tensor's principal value of largest size. A coupling is the size of eQVzz/h, for the isotope's tabulated quadrupole moment Q (Stone, IAEA, INDC(NDS)-0833, 2021). A site's number counts its element's sites in the structure's order.", "Any hyperfine field from the 4f moments of Nd is left out.", "The remaining notes are on the crystal's structure and ground state.", "Nd is calculated as trivalent, with its 4f electrons held in the core, so their moment and levels are left out. Its PAW file is pslibrary's, regenerated with an added f projector that was set by agreement with VASP.", "The gap in r²SCAN is usually too narrow, but the 4f levels that are left out, above all Pr's and Tb's, can really lie inside a wide gap, and make the real one narrower still."], "structure": {"cell": {"a": 5.744, "b": 5.048, "c": 8.1}, "sites": [["Nd", "4c", 0.2422, 0.25, 0.0848], ["B", "4c", 0.0832, 0.25, 0.7377], ["O", "4c", 0.099, 0.25, 0.5696], ["O", "8d", 0.0876, 0.0157, 0.8235]], "relaxed_in": "r²SCAN", "starting_structure": "a measured one from the Crystallography Open Database"}, "values": {"sites": {"Nd": {"Vzz_1e21_V_per_m2": null}, "B": {"Vzz_1e21_V_per_m2": 2.74, "asymmetry": 0.05, "Vzz_axis": "along a", "isotope": "11B", "quadrupole_coupling_size_MHz": 2.69, "highest_NQR_line_MHz": 1.34}, "O1": {"Vzz_1e21_V_per_m2": -4.4, "asymmetry": 0.69, "isotope": "17O", "quadrupole_coupling_size_MHz": 2.72, "highest_NQR_line_MHz": 0.759}, "O2": {"Vzz_1e21_V_per_m2": -3.92, "asymmetry": 0.77, "isotope": "17O", "quadrupole_coupling_size_MHz": 2.43, "highest_NQR_line_MHz": 0.668}}}, "ground_state": {"method": "r²SCAN", "program": "our DFT code", "energy_above_hull_meV_per_atom": 0, "magnetic_order_without_4f_moments": "none"}, "notes_on_the_results": {"notes": ["In 10²¹ V/m², Vzz comes out as −7.57 (asymmetry 0.36) at Nd. That isn't given as a value, since the 4f electrons are frozen as a round shell, which leaves out their own gradient.", "Among the atoms of B, Vzz lies along 2 different directions.", "By Löwdin's projections, B's p orbital along the axis of Vzz holds 0.56 electrons, and the two across it 0.66 each on average. These counts move charge from anions to cations, so they compare only between sites with like neighbours, and to about 0.03 electron. In our tests an imbalance of under 0.2 electron followed the gradient poorly."]}, "run_times": {"this_property": ["Our DFT code, r²SCAN single point with electric field gradients (20 atoms, 180 k-points): 17 s on 4 vCPUs (AMD EPYC).", "Our DFT code, r²SCAN single point (20 atoms, 180 k-points): 27 s on 4 vCPUs (AMD EPYC).", "Together these used 2.9 vCPU-minutes."]}}